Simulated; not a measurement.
{"formula": "CoMn2Ti3(PO4)6", "space_group": "P1", "property": "Bader charges", "method": {"name": "r²SCAN+U (U = 2.3 eV on Co, 1.7 eV on Mn and 1.4 eV on Ti), with Bader's analysis of the density", "program": "our DFT code", "known_error": "In our tests on over 100 crystals, our DFT code's and VASP's mean charges of an element differed by 0.01 e in the median, and by about 0.3 e at most, in perchlorates, where our DFT code's match a calculation with all the electrons."}, "notes": ["Sites are numbered by element in the order of the structure's list, and are given only where an element's atoms differ by 0.05 e or more.", "A Bader charge is not an oxidation state: in a salt it's usually smaller, and in an alloy it also counts how the atoms share the space.", "Our own script averages the atoms' charges, and gives any maximum of the density on a bond between two like atoms of a non-metal or metalloid to those atoms.", "The remaining notes are on the crystal's structure and ground state.", "In our tests on oxides, the gap in r²SCAN with a U missed measured ones by 0.5 eV on average, and was about as often too wide as too narrow.", "r²SCAN+U can choose the wrong magnetic order, or give one to a crystal that really has none.", "With a U, an order of the d orbitals can distort a crystal far more than it really does."], "caution": "The crystal's structure or ground state is in some doubt; see the notes after the results.", "values": {"mean_charges_e": {"Co": 1.53, "Mn": 1.64, "Ti": 2.49, "P": 3.9, "O": -1.49}, "charges_of_unlike_sites_e": {"O1": -1.53, "O2": -1.51, "O3": -1.54, "O4": -1.42, "O5": -1.53, "O6": -1.5, "O7": -1.51, "O8": -1.42, "O9": -1.45, "O10": -1.5, "O11": -1.51, "O12": -1.44, "O13": -1.44, "O14": -1.5, "O15": -1.5, "O16": -1.44, "O17": -1.44, "O18": -1.54, "O19": -1.5, "O20": -1.53, "O21": -1.44, "O22": -1.54, "O23": -1.5, "O24": -1.42}, "mean_basin_volumes_Å3": {"Co": 8.9, "Mn": 11.6, "Ti": 6.8, "P": 2.8, "O": 15.4}}, "structure": {"cell": {"a": 8.558, "b": 8.567, "c": 8.568, "alpha": 60.12, "beta": 60.09, "gamma": 60.16}, "sites": [["Co", "1a", 0, 0, 0], ["Mn", "1a", 0.3574, 0.3594, 0.3607], ["Mn", "1a", 0.8583, 0.8627, 0.8634], ["Ti", "1a", 0.2085, 0.2116, 0.2126], ["Ti", "1a", 0.5018, 0.5045, 0.5061], ["Ti", "1a", 0.712, 0.7155, 0.7156], ["P", "1a", 0.1021, 0.4021, 0.8142], ["P", "1a", 0.3155, 0.9027, 0.6051], ["P", "1a", 0.3983, 0.8123, 0.1072], ["P", "1a", 0.602, 0.3188, 0.9036], ["P", "1a", 0.8094, 0.1062, 0.402], ["P", "1a", 0.9005, 0.6043, 0.3196], ["O", "1a", 0.0515, 0.247, 0.8384], ["O", "1a", 0.096, 0.4428, 0.3018], ["O", "1a", 0.127, 0.901, 0.7656], ["O", "1a", 0.1633, 0.3555, 0.9799], ["O", "1a", 0.243, 0.8351, 0.0578], ["O", "1a", 0.2646, 0.4378, 0.619], ["O", "1a", 0.2977, 0.0982, 0.4438], ["O", "1a", 0.3513, 0.9787, 0.1678], ["O", "1a", 0.377, 0.7486, 0.5244], ["O", "1a", 0.4352, 0.6173, 0.2691], ["O", "1a", 0.4407, 0.2998, 0.0994], ["O", "1a", 0.4779, 0.861, 0.6662], ["O", "1a", 0.5207, 0.3803, 0.7498], ["O", "1a", 0.5918, 0.807, 0.9407], ["O", "1a", 0.6139, 0.2679, 0.4396], ["O", "1a", 0.6621, 0.4818, 0.8619], ["O", "1a", 0.7459, 0.5239, 0.3809], ["O", "1a", 0.7632, 0.1313, 0.9008], ["O", "1a", 0.8031, 0.9401, 0.5958], ["O", "1a", 0.8335, 0.0578, 0.2458], ["O", "1a", 0.8583, 0.6654, 0.482], ["O", "1a", 0.8995, 0.7647, 0.1312], ["O", "1a", 0.9366, 0.596, 0.8075], ["O", "1a", 0.9753, 0.1671, 0.3563]], "relaxed_in": "r²SCAN+U (U = 2.3 eV on Co, 1.7 eV on Mn and 1.4 eV on Ti)", "starting_structure": "a calculated one from the Materials Project"}, "ground_state": {"method": "r²SCAN+U", "program": "our DFT code", "energy_above_hull_meV_per_atom": 15, "magnetic_order": "ferromagnetic", "kind_of_order_is_decided_in_this_method": false}, "notes_on_the_results": {"notes": ["The remaining notes are on the crystal's structure and ground state.", "The crystal's structure is within 0.1 Å of space group R3.", "The crystal's relaxation began in space group R3 with 36 atoms in the primitive cell, and didn't keep that symmetry.", "The magnetic order is undecided, since the lowest states are too close to rank with confidence."]}, "run_times": {"this_property": ["Our DFT code, r²SCAN+U single point with Bader charges (36 atoms, 120 k-points, spin-polarised): 4.0 min on 16 vCPUs (AMD EPYC)."]}}